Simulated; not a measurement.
{"formula": "Bi2WO6", "space_group": "Aea2", "property": "Seebeck coefficient against doping and temperature", "of": {"carriers": "holes"}, "method": {"name": "Boltzmann equation at a constant relaxation time, on r²SCAN's bands with spin–orbit coupling", "program": "The DFT code and BoltzTraP2 26.3.1", "known_error": "In our only tests with gaps over 1 eV in r²SCAN, on three oxides and TiCoSb, whose gaps reach 2.2 eV, it fell short of all 14 measured coefficients, typically by a third. Our checks add no k-points between the lines that a note describes, so a value can occasionally be off by several times what they show, above all where many bands cross near an edge, as in a supercell."}, "notes": ["Each mass is that of one parabolic band with as many holes and the same conductivity or Seebeck coefficient.", "The values without an axis are for grains of all orientations side by side.", "While one sign of carrier conducts, the coefficient depends on how the relaxation time changes with energy, and not on its length. The second set of values has scattering in proportion to the density of states, which in doped crystals missed measurements by more, nearly always falling short, and sometimes had the wrong sign.", "Doping only moves the Fermi level in the static crystal's bands, which is crude at 10²¹ per cm³. Phonon drag and polarons are left out, and whether the crystal can be so doped or so heated isn't calculated."], "caution": "Some of these results are doubtful; see the notes after them.", "structure": {"cell": {"a": 5.496, "b": 16.562, "c": 5.518}, "sites": [["Bi", "8b", 0.0246, 0.1733, 0], ["W", "4a", 0, 0, 0.463], ["O", "8b", 0.0774, 0.1071, 0.3889], ["O", "8b", 0.2341, 0.2494, 0.7131], ["O", "8b", 0.2434, 0.4795, 0.1703]], "relaxed_in": "r²SCAN", "starting_structure": "a calculated one from the Materials Project"}, "values": {"net_doping_per_cm3": [1e+18, 1e+19, 1e+20, 1e+21], "seebeck_coefficient_microvolt_per_K": {"300 K": [680, 482, 286, 116], "600 K": [768, 569, 372, 183], "900 K": [816, 618, 420, 226]}, "seebeck_coefficient_with_scattering_by_density_of_states_microvolt_per_K": {"300 K": [629, 431, 235, 60], "600 K": [708, 510, 312, 124], "900 K": [762, 564, 366, 175]}, "seebeck_coefficient_by_axis_microvolt_per_K": {"a": {"300 K": [685, 487, 290, 116], "600 K": [790, 592, 395, 212], "900 K": [852, 654, 456, 264]}, "b": {"300 K": [679, 481, 285, 110], "600 K": [749, 551, 353, 158], "900 K": [784, 585, 387, 189]}, "c": {"300 K": [676, 478, 284, 132], "600 K": [790, 592, 395, 210], "900 K": [843, 645, 447, 253]}}, "conductivity_over_relaxation_time_1e18_per_ohm_m_s": {"300 K": [0.0077, 0.077, 0.77, 7.1], "600 K": [0.0063, 0.063, 0.62, 5.7], "900 K": [0.005, 0.05, 0.5, 4.6]}, "conductivity_over_relaxation_time_by_axis_1e18_per_ohm_m_s": {"a": {"300 K": [0.0046, 0.046, 0.47, 4.4], "600 K": [0.0041, 0.041, 0.41, 3.9], "900 K": [0.0038, 0.038, 0.38, 3.7]}, "b": {"300 K": [0.014, 0.14, 1.4, 13], "600 K": [0.01, 0.1, 1.0, 9.0], "900 K": [0.0073, 0.073, 0.72, 6.4]}, "c": {"300 K": [0.0049, 0.049, 0.48, 4.4], "600 K": [0.0043, 0.043, 0.43, 4.2], "900 K": [0.0039, 0.039, 0.39, 3.8]}}, "fermi_level_below_the_valence_band_top_eV": {"300 K": [-0.14, -0.08, -0.02, 0.07], "600 K": [-0.34, -0.22, -0.1, 0.04], "900 K": [-0.57, -0.39, -0.21, -0.02]}, "conductivity_mass_in_electron_masses": {"300 K": [3.7, 3.7, 3.7, 3.9], "600 K": [4.5, 4.5, 4.5, 5.0], "900 K": [5.6, 5.6, 5.7, 6.1]}, "seebeck_mass_in_electron_masses": {"300 K": [4.2, 4.2, 4.2, 4.3], "600 K": [4.2, 4.2, 4.2, 4.1], "900 K": [4.1, 4.1, 4.1, 4.0]}, "highest_power_factor_over_relaxation_time_1e10_W_per_m_K2_s": {"300 K": 9.7, "600 K": 19, "900 K": 24}, "doping_at_that_power_factor_per_cm3": {"300 K": 7e+20, "600 K": 1e+21, "900 K": 1e+21}, "seebeck_coefficient_at_that_power_factor_microvolt_per_K": {"300 K": 140, "600 K": 183, "900 K": 226}, "gap_of_these_bands_eV": 2.47}, "ground_state": {"method": "r²SCAN", "program": "dft", "energy_above_hull_meV_per_atom": 0, "magnetic_order": "none"}, "notes_on_the_results": {"notes": ["The bands have a gap of 2.47 eV, against a gap of 2.52 eV without spin–orbit coupling.", "Within 0.3 eV of their top, the valence bands have maxima at the zone-boundary point k = (0, 1, 0) (one valley), at a point near k = (0.5, 0.99, 0.4) (2 valleys, with one spin, 0.14 eV lower), at a point near k = (0.5, 1, 0.42) (2 valleys, with one spin, 0.16 eV lower), at the zone-boundary point k = (0.5, 0.5, 0.5) (one valley, with one spin, 0.25 eV lower) and further off at other points. Here k is in the reciprocal axes of the conventional cell. Valleys with a barrier of under 15 meV between them count as one. Where the coupling parts the spins, a valley that is named for a point may lie beside it. Where two bands cross, the interpolation can make the crossing look like a valley.", "The sums count the calculated bands' states within 1.2 eV of the band edges, with BoltzTraP2's limit on the Fermi function's argument (fd._FD_XMAX) set to 60. For the second set, our script finds the mean squared velocity at each energy in bins of 0.005 meV, on up to eight randomly shifted k-meshes.", "BoltzTraP2 interpolated the bands from 432 k-points that symmetry leaves distinct, and misses further points near the edges by about 1 meV. The crystal's lattice planes lie up to 8.3 Å apart, so each k-point near a band edge was put on a line of 16 across the zone, at right angles to those planes. As a check, the sums were repeated with lines of half as many, and with a Fourier series that is smoother from one line to the next, each time with other random shifts. That changes the given tables of Seebeck coefficients and conductivities by 1% or less, with a coefficient's size taken as at least 86 μV/K and at most 500.", "The highest power factor is sought among the dopings of 10¹⁷ to 10²¹ per cm³ that give the coefficient the carriers' own sign, and leave the Fermi level within 0.5 eV of the gap. At 600 and 900 K it is still rising at one of those limits.", "The remaining notes are on the crystal's structure and ground state.", "Without spin–orbit coupling, a wide gap in r²SCAN of an oxide of Bi is typically within about 10% of the measured edge of absorption."]}, "run_times": {"this_property": ["r²SCAN+SOC single point with band energies, 5 runs (18 atoms, 36 k-points): from 58 s (bands at 62 k-points) to 4.7 min (bands at 117 k-points) on 16 vCPUs, summing to 16 min.", "BoltzTraP2, band interpolation and Boltzmann transport, 3 runs (18 atoms, 28 bands): from 25 s to 33 s (both of those: 432 irreducible k-points) on 4 vCPUs (AMD EPYC), summing to 85 s.", "BoltzTraP2, band interpolation and search for valleys (18 atoms, 28 bands, 189 irreducible k-points): 3 s on 4 vCPUs (Intel Xeon).", "Together these used 4.4 vCPU-hours."]}}